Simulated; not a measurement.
{"material": "BiBrTe on SnS₂", "family": "stacked monolayers of unlike semiconductors", "design": {"first": "SnS2", "second": "BiBrTe"}, "what": "The band offsets of one monolayer on another. The barrier for an electron is the second sheet's conduction edge less the first's, and for a hole the first's valence edge less the second's. Where a sheet's two faces are of different elements, the one named last faces the other sheet. A polar sheet's free structure may be given either way up. No sheet's stability was tested. Structures are Cartesian, in Å.", "method": "The programs are VASP 6.6.1 (our patched build r9) and our DFT code, both without spin polarisation. Each free sheet is relaxed in r²SCAN+rVV10 in VASP, within its structure type, after a rough relaxation in PBEsol. Its band edges against the vacuum are from HSE06 in VASP, plus a shift by spin–orbit coupling. Its r²SCAN edges, which are given for comparison, are also VASP's, without the coupling. For SnS₂, the spin–orbit shift is from r²SCAN in VASP. For BiBrTe, the spin–orbit shift is the difference between HSE06's bands with and without the coupling, in our DFT code. That sheet's bands are then interpolated onto a finer k-mesh, with the help of r²SCAN's bands with the coupling, also from our DFT code. The rise in the vacuum level across BiBrTe is from HSE06 in VASP, plus what the coupling adds to it in our DFT code's HSE06. A slightly strained common cell gives the spacing, the binding and the dipole that joining makes, which is added to the offsets. The stack is relaxed in r²SCAN+rVV10 in VASP, with no dipole correction. Its binding and dipole are from single points in r²SCAN+rVV10 in our DFT code, with a dipole correction and without spin–orbit coupling. The common cell stands for a twisted or incommensurate stack, on which the spacing and binding depend. The sheets' mixing of states and screening of each other are left out, as are excitons, and an alloy is one ordered cell. The check against measurements used only VASP, with spin–orbit shifts from r²SCAN, so the steps in our DFT code are untested against measurement.", "check_against_measurements": {"summary": "No barrier for electrons was scored against a measurement in this family. Five between dichalcogenides of Mo, W or Pt were missed by 0.07 eV on average (Baranowski 2017, Li 2021, Catanzaro 2023, Zhao 2024, Zhang 2025). The one that was found for another sheet, from MoS₂ into BN, is converted from two measurements for holes that disagree (Xing 2020, Huberich 2026), and the calculation is 1.3 eV under their mean. The barrier for holes failed its check, mostly through doubtful measurements that it missed by up to 2.8 eV, as from WSe₂ into SnS₂ (Zribi 2019). It was 0.4 to 0.5 eV too small into BN from three dichalcogenides (Ulstrup 2019, Sushko 2020, Magorrian 2022), and 0.4 too large from MoSe₂ into PbI₂ (Xiao 2020). From WS₂ into GaS it is 0.97 eV, against 0.58 for stoichiometric GaS and 0.92 for a sulphur-poor film (Lu 2021). The least change below is a guess from those misses. No binding energy was checked.", "properties": {"barrier for electrons": {"bar": "unchecked", "least_change_taken_as_resolved": "0.6 eV"}}, "failed": {"barrier for holes": "an error in a change of 1.12 eV, against a bar of 0.35 and 1.07 for predicting no change, mostly through three doubtful measurements among nine"}}, "caution": "Some of these results are doubtful; see the notes after them.", "first": {"name": "SnS2", "formula": "SnS2", "structure_type": "octahedra, like CdI₂", "edges_against_the_facing_vacuum_eV": {"r2SCAN": {"valence": -7.094, "conduction": -5.125}, "HSE06": {"valence": -7.396, "conduction": -4.936}, "HSE06_with_spin_orbit_shift": {"valence": -7.391, "conduction": -4.934}}, "edges_in_this_cell's_zone": ["0.28 Å⁻¹ from Γ", "M"], "gap_eV": 2.457, "least_direct_gap_eV": 2.74, "vacuum_rise_from_far_to_facing_side_eV": 0.0, "before_relaxing": {"symbols": ["S", "Sn", "S"], "cell": [[3.4892, 0.0, 0.0], [-1.7446, 3.021736, 0.0], [0.0, 0.0, 16.753491]], "positions": [[-0.0, 2.014491, 7.0], [0.0, 0.0, 8.376745], [1.7446, 1.007245, 9.753491]]}, "relaxed": {"symbols": ["S", "Sn", "S"], "cell": [[3.656027, 0.0, 0.0], [-1.828014, 3.166213, 0.0], [0.0, 0.0, 16.933342]], "positions": [[-0.0, 2.110808, 7.0], [-0.0, 0.0, 8.466671], [1.828014, 1.055404, 9.933342]]}}, "second": {"name": "BiBrTe", "formula": "BiTeBr", "structure_type": "octahedra, like CdI₂", "edges_against_the_facing_vacuum_eV": {"r2SCAN": {"valence": -5.971, "conduction": -3.974}, "HSE06": {"valence": -6.179, "conduction": -3.907}, "HSE06_with_spin_orbit_shift": {"valence": -5.849, "conduction": -4.624}}, "edges_in_this_cell's_zone": ["0.24 Å⁻¹ from Γ", "Γ"], "gap_eV": 1.226, "least_direct_gap_eV": 1.325, "vacuum_rise_from_far_to_facing_side_eV": -1.069, "before_relaxing": {"symbols": ["Br", "Bi", "Te"], "cell": [[4.0326, 0.0, 0.0], [-2.0163, 3.492334, 0.0], [0.0, 0.0, 17.483081]], "positions": [[0.0, 2.328223, 7.0], [0.0, 0.0, 8.591157], [2.0163, 1.164111, 10.483081]]}, "relaxed": {"symbols": ["Br", "Bi", "Te"], "cell": [[4.280194, 0.0, 0.0], [-2.140097, 3.706757, 0.0], [0.0, 0.0, 17.579722]], "positions": [[-0.0, 2.471171, 7.0], [-0.0, 0.0, 8.828595], [2.140097, 1.235586, 10.579722]]}}, "alignment": "type II, with electrons in SnS₂ and holes in BiBrTe, 0.97 eV apart", "barriers_from_first_into_second_eV": {"electron": 0.255, "hole": -1.486}, "stack": {"principal_strains": [[0.007, 0.007], [-0.0068, -0.0068]], "spacing_A": 3.604, "rigid_binding_meV_per_A2": 11.49, "rise_of_second_sheet_by_the_dipole_eV": -0.055, "before_relaxing": {"symbols": ["S", "Sn", "S", "S", "Sn", "S", "S", "Sn", "S", "S", "Sn", "S", "Br", "Bi", "Te", "Br", "Bi", "Te", "Br", "Bi", "Te"], "cell": [[7.362959, 0.0, 0.0], [-3.68148, 6.37651, 0.0], [0.0, 0.0, 24.005064]], "positions": [[0.0, 2.125503, 7.0], [0.0, 0.0, 8.466671], [1.84074, 1.062751, 9.933342], [-1.84074, 5.313758, 7.0], [-1.84074, 3.188255, 8.466671], [0.0, 4.251006, 9.933342], [3.681479, 2.125503, 7.0], [3.681479, 0.0, 8.466671], [5.522219, 1.062751, 9.933342], [1.840739, 5.313758, 7.0], [1.840739, 3.188255, 8.466671], [3.681479, 4.251006, 9.933342], [1.537159, 2.295504, 17.005064], [0.31, 4.421007, 15.176469], [-0.91716, 2.295503, 13.425342], [5.218639, 0.17, 17.005064], [3.991479, 2.295503, 15.176469], [2.76432, 0.17, 13.425342], [-2.14432, 4.421007, 17.005064], [0.31, 0.17, 15.176469], [2.764319, 4.421006, 13.425342]]}, "relaxed": {"symbols": ["S", "Sn", "S", "S", "Sn", "S", "S", "Sn", "S", "S", "Sn", "S", "Br", "Bi", "Te", "Br", "Bi", "Te", "Br", "Bi", "Te"], "cell": [[7.362959, 0.0, 0.0], [-3.68148, 6.37651, 0.0], [0.0, 0.0, 24.130728]], "positions": [[-0.002661, 2.126531, 7.000044], [-7.9e-05, 0.000754, 8.456669], [1.834312, 1.069343, 9.918679], [-1.838609, 5.315627, 7.0], [-1.840179, 3.188429, 8.458196], [0.001205, 4.252129, 9.926676], [3.681048, 2.124479, 7.000598], [3.682004, -0.000423, 8.459411], [5.518223, 1.056849, 9.922419], [1.841504, 5.312024, 7.000443], [1.839649, 3.187974, 8.457876], [3.691964, 4.249168, 9.912867], [1.538843, 2.29285, 17.130728], [0.310165, 4.421691, 15.291854], [-0.914222, 2.299197, 13.520754], [5.220248, 0.172939, 17.130093], [3.991176, 2.294534, 15.29314], [2.768738, 0.164842, 13.523196], [-2.147808, 4.420527, 17.130569], [0.309875, 0.170243, 15.292652], [2.756433, 4.422368, 13.527991]]}}, "notes_on_the_results": {"warnings": ["One barrier is too near zero for this method to settle the type of alignment."]}, "run_times": ["HSE06 bands of a free sheet in our DFT code, on 12×12 k-points (3 atoms): 24 s on 16 vCPUs (Intel Xeon).", "HSE06 bands of a free sheet with spin–orbit coupling in our DFT code, on 12×12 k-points (3 atoms): 322 s on 16 vCPUs (AMD EPYC).", "r²SCAN bands of a free sheet with spin–orbit coupling in our DFT code, on 24×24 k-points (3 atoms): 55 s on 16 vCPUs (Intel Xeon).", "single point in r²SCAN+rVV10, in our DFT code, 3 runs (9 to 21 atoms): 9 to 13 s each on 8 vCPUs (AMD EPYC, Intel Xeon)."]}